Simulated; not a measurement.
{"formula": "CuScHfS4", "space_group": "Imma", "property": "self-trapping of a carrier as a small polaron", "of": {"carrier": "hole"}, "method": {"name": "r²SCAN supercell at one k-point, searched from several distortions in PBEsol, with the carrier's self-interaction avoided by taking its energy from an orbital of the distorted, neutral cell and its forces from a run with a twentieth of it", "program": "VASP 6.6.1, with our DFT code for the permittivities", "known_error": "In 34 cases in oxides and halides, of which only three were free holes, it agreed with measurement on whether a carrier traps itself."}, "notes": ["A starting distortion around a single atom was calculated for Cu and S, and for no other element.", "Only a few of the crystal's bonds and sites were distorted, so a trap elsewhere isn't ruled out.", "The values leave out spin–orbit coupling.", "The remaining notes are on the crystal's structure and ground state.", "r²SCAN puts Cu's and Ag's filled d levels too high, so such a compound's gap is typically 0.6 to 1.1 eV too narrow, and can close."], "values": {"trapping_energy_eV": 0.0}, "structure": {"cell": {"a": 7.343, "b": 7.343, "c": 10.401}, "sites": [["Cu", "4e", 0, 0.25, 0.6202], ["Sc", "4a", 0, 0, 0], ["Hf", "4c", 0.25, 0.25, 0.25], ["S", "8h", 0, 0.0076, 0.2493], ["S", "8i", 0.2442, 0.25, 0.0066]], "relaxed_in": "r²SCAN", "starting_structure": "a calculated one from the Alexandria database"}, "ground_state": {"method": "r²SCAN", "program": "our DFT code", "energy_above_hull_meV_per_atom": 0, "magnetic_order": "none"}, "notes_on_the_results": {"notes": ["The supercell has 56 atoms, and its images lie 10.4 Å apart. In that cell, at one mean-value k-point, away from Γ, VASP relaxed six starting distortions with PBEsol, in which none bound the hole, and then the likeliest of them with r²SCAN. In r²SCAN, at that k-point, the undistorted cell's highest filled orbital is 57% on Cu and 38% on S, counting only what lies within spheres about the atoms.", "No self-trapped hole was found. From the likeliest starting structure it spread too far to count as localised in both functionals, even when the forces that it exerts on the atoms were artificially increased. So the trapping energy is given as 0. A large polaron, wider than the cell, isn't ruled out."]}, "run_times": {"this_property": ["Our DFT code, r²SCAN single point (14 atoms, 3×3×3 k-mesh): 8 s on 4 vCPUs (Intel Xeon).", "Our DFT code, r²SCAN DFPT permittivity and Born charges with their ground state (14 atoms, 3×3×3 k-mesh): 2.5 min on 16 vCPUs (Intel Xeon).", "Our DFT code, r²SCAN DFPT Γ-point phonons with their ground state (14 atoms, 3×3×3 k-mesh): 11 min on 16 vCPUs (Intel Xeon)."]}}